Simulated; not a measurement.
{"formula": "YScCTe", "space_group": "P-6m2", "property": "band gap", "method": {"name": "HSE06, without phonons or spin–orbit coupling, but for the values that name the coupling", "program": "dft", "known_error": "In our tests HSE06 closed several narrow gaps, of up to 0.3 eV, and an optical one of 0.75 eV. A zero can also be false where the real crystal has a lower symmetry."}, "notes": ["The calculation keeps the crystal's symmetry, so it could miss a gap that needs orbitals or charges to order, or atoms to pair."], "values": {"band_gap_eV": 0.0, "band_gap_with_spin_orbit_eV": 0.0}, "structure": {"cell": {"a": 3.732, "c": 13.505}, "sites": [["Y", "2g", 0, 0, 0.3348], ["Sc", "2h", "1/3", "2/3", 0.1503], ["C", "2i", "2/3", "1/3", 0.2378], ["Te", "1a", 0, 0, 0], ["Te", "1d", "1/3", "2/3", 0.5]], "relaxed_in": "r²SCAN", "starting_structure": "a calculated one from the Open Quantum Materials Database"}, "ground_state": {"method": "r²SCAN", "program": "dft", "energy_above_hull_meV_per_atom": 65, "band_gap_eV": 0.0, "band_gap_with_spin_orbit_eV": 0.0, "magnetic_order": "none"}, "notes_on_the_results": {"notes": ["When HSE06 is made self-consistent with spin–orbit coupling, there is still no gap."]}, "run_times": {"this_property": ["HSE06 single point with band energies (8 atoms, 98 k-points, bands at 4 k-points): 17 s on 16 vCPUs (AMD EPYC).", "r²SCAN+SOC single point with band energies (8 atoms, 243 k-points, with a search for the band edges over many further k-points): 11 s on 16 vCPUs (AMD EPYC).", "HSE06+SOC single point with band energies (8 atoms, 98 k-points, bands at 1 k-point): 97 s on 16 vCPUs (AMD EPYC).", "Together these used 33 vCPU-minutes."]}}